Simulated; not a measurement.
{"fragment": "Cp", "formula": "C5H5", "abbreviations": {"Cp": "cyclopentadienyl, C5H5"}, "face": "IrSi(011)", "about": "Part of a network of reactions for the thermal atomic layer deposition of IrSi on itself. The slab was cut from the crystal at rev-vdW-DF2's lattice (a = 5.556, b = 3.295, c = 6.265 Å), and is 7.4 Å thick, with its lowest 50% of atoms held and Si outermost. In rev-vdW-DF2 it had the lowest surface energy, by only 1 to 3%, of 38 endings of 9 low-index faces that aren't polar, each in its smallest cell, at chemical potentials midway between those of the film's equilibria with its two neighbouring solids. In rev-vdW-DF2's tests of this slab with Cl, CO and an adatom, a finer k-mesh than the energies' moved an energy of adsorption by up to 0.03 eV (1.6%), and more held layers by 0.07 eV (4.1%), where the percentages are of those energies' mean size.", "method": "Plane-wave PAW DFT. rev-vdW-DF2 made the structures and vibrations, from starts that learned potentials proposed, and r²SCAN+rVV10, optB88-vdW and RPBE are single points on those structures. optB88-vdW is close kin to rev-vdW-DF2, so their agreement shows little, and RPBE has no dispersion, so it binds large fragments too weakly. A star marks what is adsorbed. Each fragment is alone in its cell on a clean face, where a film that grows is crowded and rough. Energies are electronic, with no zero-point energy unless they say so. The slab is Ir48Si48, with its lowest 48 atoms held, in a cell of 1.57 nm² by 25 Å, with a dipole correction. Its k-mesh is 2×2 shifted for structures and 2×2 shifted for energies, which are extrapolated from a Gaussian smearing of 0.2 eV. Each energy had a search for lower electronic states. rev-vdW-DF2's also tested for a magnet, and the other methods have spin only where it found one. Free molecules and solids were relaxed in rev-vdW-DF2 too, in cells and meshes of their own, and each method has one cutoff for them and the slab. Atoms count as bonded within 1.22 times the sum of their covalent radii plus 0.1 Å, and hollows of different stacking aren't told apart. Wavenumbers are with the slab held still, so by the reduced mass the stretch of a bond to one of its atoms is too low, by up to about half where that atom is much the lighter.", "search": "The learned potential PET-MAD relaxed 112 starts, which were made by docking it at random sites. It then tried 96 changes to the lowest. Another learned potential relaxed 144 more starts. DFT relaxed 3 of the proposed structures.", "known_errors": ["Against 9 binding energies of H, O and small molecules on Ru, Rh and Ir, derived from measurements, the mean absolute error was 0.33 eV (29% of the mean size) in rev-vdW-DF2, 0.49 (43%) in r²SCAN+rVV10, 0.33 (29%) in optB88-vdW and 0.29 (25%) in RPBE. In rev-vdW-DF2, all of them were too strong. RPBE's error is mostly that of NH₃ and two alkanes, which it binds too weakly or not at all. In rev-vdW-DF2, 7 differences between them of over 0.2 eV (0.61 on average) were 25% off, and 100% had the right sign. So rev-vdW-DF2 missed our pass mark (0.2 eV and 25%, with differences under 50% off and 85% right in sign). Trends between faces are barely tested. No measured case had a halogen, a precursor or a large ligand, or was on Mo or a compound.", "A random 75 early fragments were searched again, about three times as hard and from another seed. In rev-vdW-DF2 that found a state over 0.1 eV lower (3% of a mean formation energy) in 6 of them, by at most 0.8 eV. The larger ones among them had had about 50 to 65 starts on PET-MAD, where later ones have 112."], "first_starts_that_became_something_else_on_PET-MAD": {"cyclo[CCHCHCHCH]* + H*": 3}, "formation_energy_eV": {"reaction": "5 CH4(g) → (Cp)* + 7.5 H2(g)", "rev-vdW-DF2": 4.89, "r²SCAN+rVV10": 5.38, "optB88-vdW": 4.94, "RPBE": 6.39, "range": "1.50 eV, 28% of their mean size (0.49 eV without RPBE)", "signs": "agree"}, "in_rev-vdW-DF2": {"bonded": "C to 1 Ir; C to 1 Si (×2)", "bonds_to_the_slab_Å": {"C1–Ir(s)": [2.22], "C3–Si(s)": [1.93], "C9–Si(s)": [1.94]}, "own_bonds_Å": {"C1–C3": 1.54, "C3–C5": 1.49, "C5–C7": 1.35, "C1–C9": 1.55, "C7–C9": 1.49}, "bader_charge_e": -1.14, "bader_charges_e": {"C1": -0.1, "C3": -0.57, "C5": -0.04, "C7": -0.04, "C9": -0.56}, "work_function_eV": {"clean": 4.95, "with_it": 4.7}, "d_band_centre_of_the_bonded_atoms_when_clean_eV": -2.08, "largest_move_of_a_slab_atom_Å": 0.19, "poses_and_their_eV_above_it_on_the_structures_mesh": [["C to 1 Ir; C to 1 Si (×2)", 0.0], ["C to 1 Si (×2); C to 1 Ir", 0.0], ["C to 1 Si (×2); C to 1 Ir", 0.07]], "structure_Å": "C1 0.00 0.00 1.44; H2 -0.73 0.76 1.72; C3 -0.33 -1.43 1.92; H4 -1.32 -1.54 2.39; C5 0.85 -1.84 2.73; H6 0.92 -2.81 3.22; C7 1.82 -0.90 2.73; H8 2.79 -1.01 3.21; C9 1.44 0.29 1.92; H10 1.57 1.27 2.42; Ir(s) -0.05 0.04 -0.78; Si(s) -0.31 -2.23 0.17; Si(s) 2.23 0.37 0.16"}, "run_times": ["a search for a fragment's poses with the learned potential PET-MAD (106 atoms): 592 s on 16 vCPUs (AMD EPYC).", "relaxations with a learned potential, and not DFT (106 atoms): 15 s on one shared H100.", "rev-vdW-DF2 relaxation of a slab, 4 runs (96 to 106 atoms): 55 to 586 s each on 16 vCPUs (AMD EPYC, Intel Xeon).", "rev-vdW-DF2 single point on a slab, with a search for lower electronic states, 3 runs (96 to 106 atoms): 29 to 266 s each on 16 vCPUs (AMD EPYC).", "r²SCAN+rVV10 single point on a slab, with a search for lower electronic states, 2 runs (96 to 106 atoms): 116 to 194 s each on 16 vCPUs (AMD EPYC).", "optB88-vdW single point on a slab, with a search for lower electronic states, 2 runs (96 to 106 atoms): 31 to 90 s each on 16 vCPUs (AMD EPYC, Intel Xeon).", "RPBE single point on a slab, with a search for lower electronic states, 2 runs (96 to 106 atoms): 21 to 34 s each on 16 vCPUs (AMD EPYC).", "rev-vdW-DF2 force constants of an adsorbate by finite differences in the DFT code, 2 runs (106 atoms): 576 to 3,359 s each on 16 vCPUs (AMD EPYC, Intel Xeon)."]}